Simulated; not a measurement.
{"formula": "VO2", "space_group": "C2/m", "property": "core-level shift in X-ray photoemission", "of": {"line": "V 2p", "reference": "vanadium, in space group 229"}, "method": {"name": "r²SCAN without a U or spin–orbit coupling, with a core electron lifted to the Fermi level on one atom in a supercell of 72 atoms, and the valence electrons relaxed (ΔSCF). Our own script subtracts the reference crystal's result", "program": "VASP 6.6.1", "known_error": "Our only tests on magnets were ten lines of Fe, Co, Ni, NiO, Co₃Sn₂S₂, CuBi₂O₄ and VN (to which r²SCAN gives moments), of which divalent Cu's lay 1.5 eV below the measured one, and the others from 0.7 below to 0.4 above, while in ionic oxides without moments most lines were about 1 eV too high."}, "notes": ["The sites of V are numbered as the structure lists them, and a value without a site is the mean over its atoms.", "A positive shift is a higher binding energy than the reference's. The initial-state part is from the level's depth in the ground state, and the screening part is positive where the hole is screened less well than in the reference. Satellites, vibrations and surfaces are left out.", "The level's depth is from the crystal's own cell, and the screening part from two runs of the supercell with the same settings, with the hole and without. There the hole's atom is a species of its own, and the others may have softer PAW files.", "The reference was calculated at its measured structure.", "The remaining notes are on the crystal's structure and ground state.", "A real form can lie above another if it is made at high pressure or temperature. DFT can also misrank two forms, as r²SCAN puts rutile above anatase, and hcp Co above bcc.", "r²SCAN+U can choose the wrong magnetic order, or give one to a crystal that really has none.", "A U can give moments to a compound with one d electron that really has none, as it does the metal SrVO₃, and VO₂, whose ions really pair."], "caution": "Some of these results are doubtful; see the notes after them.", "structure": {"cell": {"a": 8.878, "b": 5.993, "c": 4.458, "beta": 90.48}, "sites": [["V", "4g", 0, 0.2396, 0], ["V", "4i", 0.2582, 0, 0.4866], ["O", "4i", 0.0972, 0, 0.7979], ["O", "4i", 0.3956, 0, 0.1997], ["O", "8j", 0.149, 0.2561, 0.2984]], "relaxed_in": "r²SCAN+U (U = 1 eV on V)", "starting_structure": "a calculated one from the Materials Project"}, "values": {"binding_energy_from_the_fermi_level_eV": 513.07, "binding_energy_shift_eV": 0.97, "initial_state_part_eV": 1.78, "screening_part_eV": -0.82, "binding_energy_from_the_fermi_level_by_site_eV": {"V1": 513.02, "V2": 513.12}, "binding_energy_shift_by_site_eV": {"V1": 0.92, "V2": 1.01}, "initial_state_part_by_site_eV": {"V1": 1.76, "V2": 1.81}, "screening_part_by_site_eV": {"V1": -0.84, "V2": -0.79}, "counted_from": "the Fermi level", "reference_counted_from": "the Fermi level"}, "ground_state": {"method": "r²SCAN+U", "program": "our DFT code", "energy_above_hull_meV_per_atom": 9, "magnetic_order": "ferromagnetic", "kind_of_order_is_decided_in_this_method": false}, "notes_on_the_results": {"notes": ["The spins were started in the crystal's ferromagnetic order, but without its U. The reference, vanadium, is calculated with no moments allowed, so any shift includes what the moments themselves do. The calculated moment on V, if it is real, would split the line into a multiplet. That is left out, since the level is averaged over both spins, so a spectrum's tallest peak may lie elsewhere. The hole changes its atom's valence moment from 0.9 to 2.2 μB at V1 and from 0.8 to 2.1 μB at V2. A real line then has satellites, and this is the energy of its best screened part.", "A magnetic oxide or halide that has no gap here may be a false metal, whose orbitals can rearrange throughout the supercell once the hole lowers the symmetry, and so make the hole too cheap. A cell of 24 atoms gives the same cost within 0.1 eV, which shows no sign of such a rearrangement. It doesn't tell whether the real crystal has a gap.", "Its ground state has a gap, but any that it has in VASP's r²SCAN is too narrow to be told from none on this mesh, so it is treated as a metal.", "The remaining notes are on the crystal's structure and ground state.", "The crystal lies 9 meV per atom above another structure of this formula, one from our own calculations in space group P2_1/c.", "The magnetic order is undecided, since the lowest states are too close to rank with confidence.", "The gap depends on the order: in r²SCAN+U and on the same k-points, another state, with opposed spins and no net moment, has a gap that is 0.49 eV wider."]}, "run_times": {"this_property": ["VASP, r²SCAN ground state with its core levels, 2 runs: 14 s (1 atom, 25×25×25 k-mesh) and 22 min (12 atoms, 400 k-points, spin-polarised) on 16 vCPUs (AMD EPYC).", "VASP, r²SCAN ΔSCF core-level binding energy from a ground state and a core-hole run, 5 runs: from 2.9 min (27 atoms, 4×4×4 k-mesh) to 4.2 h (72 atoms, 36 k-points, spin-polarised) on 16 vCPUs, summing to 5.6 h.", "Together these used 95 vCPU-hours.", "Its runs, timed or not, include those on its reference."]}}